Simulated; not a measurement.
{"formula": "Ba2Zn3Ga4Ge", "space_group": "P-4m2", "property": "optical response and colour of a metal", "method": {"name": "r²SCAN", "program": "dft", "known_error": "In our tests on 21 metals, its reflectance near 633 nm missed the measured one by 4 percentage points in the median, but by 19 to 28 in copper, TiN and AuAl₂, and in an earlier test by 38 in VN."}, "notes": ["The spectrum is that of independent particles, without local fields or spin–orbit coupling. The free electrons' damping isn't calculated, but taken as 0.1 eV. The transitions between bands are smeared by 0.1 eV, and their lifetimes, which would smooth peaks and dips, are left out.", "A reflectance is a flat surface's at normal incidence, and the colour is that of its mirror reflection in daylight. They and ε are means over polarisations. The film is free-standing and has that mean ε, and the sunlight is AM1.5G. The sphere is far smaller than the wavelength, and a value for a range is a mean over photon energy. The dip is the lowest clear local minimum from 390 to 750 nm, and its place is only rough.", "The lowest plasmon is taken as the first energy at which ε₁ rises through zero with an ε₂ under 2, or under 5 if that zero is sharp. The strongest peak of energy loss can lie far higher. Over 8 eV ε₁ often grazes zero, so the plasmon can be many eV wide, and another zero could have counted. Its energy hasn't been tested against measurement."], "values": {"unscreened_plasma_energy_of_free_electrons_eV": 4.19, "least_unscreened_plasma_energy_over_polarisations_eV": 2.35, "polarisation_of_plasmon_and_onset": "across c", "lowest_plasmon_eV": 11.42, "interband_onset_eV": null, "reflectance_percent": {"450 nm": 56, "550 nm": 54, "633 nm": 57, "650 nm": 56}, "permittivity_at_633_nm": {"ε1": -2.4, "ε2": 22}, "dip_in_reflectance": {"wavelength_nm": 540, "reflectance_percent": 54}, "interband_ε2": {"0.5 eV": 82, "0.75 eV": 48, "1 eV": 28, "1.25 eV": 20, "1.5 eV": 22, "2 eV": 21, "3 eV": 16, "5 eV": 5.7}, "plasmonic_quality_−ε1/ε2_at_633_nm": 0.11, "colour_CIELAB": {"L*": 79, "a*": 2, "b*": -1, "C*": 2}, "sunlight_absorbed_by_an_opaque_piece_percent": 38, "daylight_through_a_10_nm_film_percent": 23, "width_of_hyperbolic_range_eV": 0.0, "absorption_of_a_small_sphere_in_water_um2_per_um3": {"400 to 700 nm": 14, "700 to 1350 nm": 5.9}, "mean_interband_ε2_from_800_to_2500_nm": 36}, "structure": {"cell": {"a": 4.483, "c": 10.946}, "sites": [["Ba", "2g", 0, 0.5, 0.2469], ["Zn", "1a", 0, 0, 0], ["Zn", "2g", 0, 0.5, 0.6278], ["Ga", "1c", 0.5, 0.5, 0.5], ["Ga", "1d", 0, 0, 0.5], ["Ga", "2g", 0, 0.5, 0.8689], ["Ge", "1b", 0.5, 0.5, 0]], "relaxed_in": "r²SCAN", "starting_structure": "a calculated one from the Alexandria database"}, "ground_state": {"method": "r²SCAN", "program": "dft", "energy_above_hull_meV_per_atom": 63, "magnetic_order": "none"}, "notes_on_the_results": {"notes": ["The free electrons' plasma energy is 4.19 eV (4.9 across c and 2.4 along c). The plasmon is given for light polarised across c, where the crystal conducts best. With the transitions between bands, the lowest plasmon lies at 11.42 eV, where that polarisation's ε₁ rises through zero and ε₂, with the free electrons' part, is 0.56.", "For light polarised across c, the ε₂ of the transitions between bands is already over 1 at 0.3 eV, the lowest energy that is looked at, so no onset is given. A clear window, in which it stays under 1 just above the plasmon, is looked for only where the plasmon lies under 5 eV.", "At 633 nm, by axis, ε is −5.7 + 24i across c and 4.2 + 18i along c. Depending on the polarisation, it reflects 61% across c and 48% along c, a contrast of 13 points.", "The absorption of a small sphere of it in water has no strong, clear peak between 0.5 and 5 eV, but rises to 92 μm² per μm³ by 5 eV. The sphere's plasmon needs ε₁ near −3.5 and a small ε₂.", "From 1.36 eV to 2.80 eV, ε₁ is negative for one polarisation and positive for another, and that is the widest of several such stretches. But to count as hyperbolic it has to be larger in size than ε₂ in both, and no such range is 0.05 eV wide. Within that stretch it comes nearest at 1.68 eV, where ε is −6.6 + 21i across c and 4.4 + 17i along c."]}, "run_times": {"this_property": ["r²SCAN single point with independent-particle optics (10 atoms, 256 k-points, 128-point k-mesh for the optics, 135 bands, k·p interpolation between the k-points): 1.8 min on 4 vCPUs (AMD EPYC)."]}}